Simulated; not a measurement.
{"formula": "Ag2Ga2Bi", "space_group": "I4/mmm", "property": "relaxed structure and formation energy", "method": {"name": "r²SCAN", "program": "dft", "known_error": "On compounds other than oxides and halides in our tests, it missed measured formation enthalpies by 0.06 eV per atom and volumes by 1.6% on average. Its competing phases and elements may have used any of our builds. Put on one zero, their energies agreed within 0.13 meV per atom in nine of ten, but about one magnetic run in fifty ended in another state."}, "notes": ["A learned potential took the relaxation's first steps, and DFT finished it. No distortion of lower symmetry was looked for, except any that an order of spins or orbitals brings, so the crystal may be unstable against one.", "The values with spin–orbit coupling rest on a further run, with no atom moved. All the others leave it out.", "The hull is built from a list of measured and predicted phases of these elements, in the same method. Most of those were relaxed by a learned potential and then loosely by DFT, which in a few left the potential's cell as it was.", "In our tests the cohesive energies of 22 transition metals missed by 0.4 eV per atom on average, and a compound carries its elements' errors in proportion.", "Without spin–orbit coupling, which lowers free atoms of Tl, Pb, Bi and Po, the cohesive energy is too high.", "The states at the Fermi level are averaged over about 0.1 eV.", "The formation energy is relative to fcc Ag, α-Ga and rhombohedral Bi.", "Our list of phases has no other structure of this formula, so none was compared."], "values": {"formation_energy_eV_per_atom": 0.121, "energy_above_hull_meV_per_atom": 139, "cohesive_energy_eV_per_atom": 2.62, "band_gap_eV": 0.0, "states_at_fermi_level_per_eV_per_atom": 0.39, "unenhanced_sommerfeld_coefficient_mJ_per_K2_per_mol_of_atoms": 0.91, "density_g_per_cm3": 9.08, "volume_Å3_per_atom": 20.64, "magnetic_order": "none", "formation_energy_with_spin_orbit_eV_per_atom": 0.127, "band_gap_with_spin_orbit_eV": 0.0, "states_at_fermi_level_with_spin_orbit_per_eV_per_atom": 0.39, "dimensions_of_bonding": 3, "is_polar": false, "nearest_neighbours_Å": {"Ag–Ga": 2.72, "Ag–Bi": 3.15}, "neighbours": {"Ag": "4 Ga at 2.72 Å, 1 Ag at 2.84 Å and 4 Bi at 3.15 Å", "Ga": "4 Ag at 2.72 Å and 4 Ga at 2.81 Å", "Bi": "8 Ag at 3.15 Å [distorted cube]"}, "shortest_distances_of_other_pairs_Å": {"Ga–Bi": 3.83, "Bi–Bi": 3.97}, "lowest_mixture_of_other_formulas": [{"formula": "Ag3Ga", "space_group": "R3", "share_of_atoms": 0.533, "formation_energy_eV_per_atom": -0.014, "structure_is_by_analogy": true}, {"formula": "GaBi", "space_group": "F-43m", "share_of_atoms": 0.4, "formation_energy_eV_per_atom": -0.025, "structure_is_from": "the Materials Project"}, {"formula": "Ga", "share_of_atoms": 0.067}], "energy_above_that_mixture_meV_per_atom": 139}, "structure": {"cell": {"a": 3.971, "c": 13.088}, "sites": [["Ag", "4e", 0, 0, 0.3916], ["Ga", "4d", 0, 0.5, 0.25], ["Bi", "2a", 0, 0, 0]], "relaxed_in": "r²SCAN", "before_relaxation": {"source": "a calculated one from the Alexandria database", "space_group": "I4/mmm", "cell": {"a": 4.029, "c": 13.177}, "sites": [["Ag", "4e", 0, 0, 0.3926], ["Ga", "4d", 0, 0.5, 0.25], ["Bi", "2a", 0, 0, 0]]}}, "notes_on_the_results": {"notes": ["No lower state came from starting with parallel or opposed spins."]}, "run_times": {"relaxation_and_ground_state": ["The learned potential PET-MAD, first guess at the structure, which DFT may not use (5 atoms): 19 s on 4 vCPUs (Intel Xeon).", "r²SCAN single point, 10 runs: from 6 s (5 atoms, 392 k-points, light settings) to 24 s (10 atoms, 200 k-points, spin-polarised, light settings) on 4 vCPUs (Intel Xeon), summing to 2.2 min.", "r²SCAN single point (10 atoms, 288 k-points, spin-polarised, light settings): 24 s on 16 vCPUs (Intel Xeon).", "r²SCAN relaxation (5 atoms, 400 k-points, 4 steps): 13 s on 4 vCPUs (Intel Xeon).", "r²SCAN relaxation (5 atoms, 972 k-points, 4 steps): 17 s on 16 vCPUs (Intel Xeon).", "r²SCAN single point with band energies (5 atoms, 400 k-points, bands at 184 k-points): 18 s on 4 vCPUs (Intel Xeon).", "r²SCAN single point with density of states (5 atoms, 243 k-points, 1,944-point k-mesh for the density of states): 21 s on 4 vCPUs (Intel Xeon).", "r²SCAN+SOC single point with density of states (5 atoms, 243 k-points, 1,944-point k-mesh for the density of states): 15 s on 16 vCPUs (Intel Xeon).", "Together these used 29 vCPU-minutes."]}}